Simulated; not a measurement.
{"formula": "Y3In5", "space_group": "Cmcm", "property": "plasma frequency and Fermi velocity", "method": {"name": "r²SCAN", "program": "The DFT code and BoltzTraP2 26.3.1", "known_error": "In our tests on 28 metals, its plasma frequencies missed the measured ones by 13% in the median and were mostly too high, most of all in the magnets Fe and FeSn, at 1.7 and 2.6 times the measured."}, "notes": ["BoltzTraP2 interpolated the bands from 595 irreducible k-points. The sums over the Fermi surface are at 300 K, without spin–orbit coupling. The plasma frequency is Drude's, unscreened. All electrons are taken to have one mean free path λ, which isn't calculated. Correlations that make electrons heavier are left out."], "structure": {"cell": {"a": 9.879, "b": 8.059, "c": 10.364}, "sites": [["Y", "4c", 0, 0.1259, 0.25], ["Y", "8e", 0.2969, 0, 0], ["In", "4c", 0, 0.5097, 0.25], ["In", "8f", 0, 0.1904, 0.5467], ["In", "8g", 0.2156, 0.7918, 0.25]], "relaxed_in": "r²SCAN", "starting_structure": "a calculated one from the Materials Project"}, "values": {"plasma_frequency_eV": 3.13, "rms_fermi_velocity_1e5_m_per_s": 4.59, "resistivity_times_mean_free_path_1e-16_ohm_m2": 24.8, "lowest_plasma_frequency_eV": 2.69, "highest_plasma_frequency_eV": 3.39, "resistivity_times_mean_free_path_along_best_axis_1e-16_ohm_m2": 21.7, "resistivity_times_mean_free_path_along_worst_axis_1e-16_ohm_m2": 30.7}, "ground_state": {"method": "r²SCAN", "program": "dft", "energy_above_hull_meV_per_atom": 0, "magnetic_order": "none"}, "notes_on_the_results": {"notes": ["The plasma frequency is 3.39 eV along a, 3.27 along c and 2.69 along b, with a root mean square of 3.13. On their own k-mesh, these sums have 0.46 states per eV and atom at the Fermi level.", "The resistivity times λ is 21.7 × 10⁻¹⁶ Ω m² along a, 23.5 along c and 30.7 along b, with a harmonic mean of 24.8."]}, "run_times": {"this_property": ["r²SCAN single point with band energies, 7 runs (16 atoms, 108 k-points): from 13 s (bands at 42 k-points) to 60 s (bands at 320 k-points) on 16 vCPUs (AMD EPYC), summing to 4.3 min.", "BoltzTraP2, band interpolation and Boltzmann transport, 4 runs (16 atoms, 9 bands): from 2 s (42 irreducible k-points) to 3 s (595 irreducible k-points) on 4 vCPUs (Intel Xeon), summing to 10 s.", "Together these used 69 vCPU-minutes."]}}